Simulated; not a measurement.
{"film": "amorphous InGaZnO₄ of low density (5.24 g/cm³)", "defect": "an oxygen vacancy", "series": "Oxygen vacancies in amorphous InGaZnO₄ of low density (5.24 g/cm³), from site to site", "method": "Plane-wave PAW DFT in our DFT code, at the one k-point (¼, ¼, ¼) and at the film's own fixed lattice. r²SCAN found the structures, with the middle of a smooth cutoff at 330 eV in the searches and then at 540 eV. HSE06, DD-PBE0 and HISS are single points at those structures, at 510 eV. DD-PBE0 has 1/ε∞ = 0.307 of exact exchange, by the film's calculated ε∞, and HISS is a double range-separated hybrid. An even number of electrons was relaxed without spin, and then tested for a lower magnetic state in r²SCAN, but in the hybrids only at saddles with a narrow gap. \"HSE06, relaxed\" is no single point, but has each structure converged again in HSE06. At each charge DFT relaxed starting structures about the site, and for a full shell that stayed there a learned potential proposed more. The lowest form at the site was taken, which needn't be the lowest in the cell. Where hops were searched, it then settled, step by step, into any lower minimum that it reaches with its electrons kept, either over less than 0.2 eV or, if that minimum is no hop away, by a way no higher than its lowest hop. Values are for the settled form unless they say otherwise. A vacancy lies at that O site of the perfect film which is left over when all O are matched to those by the least movement, so it can move while trapped electrons stay on some of the same metals. An ionised one often settles at another site, and its main level then includes that move. Annealing, which wasn't done, would let an ionised one find lower sites and the glass close up further about it, and so raise its levels. A formation energy has the Fermi level at the conduction edge, counts O from ½O₂ and H from ½H₂ at rest, and has Kumagai and Oba's correction for a charge's images. A level (q/q′) is the Fermi level at which those charges tie. Levels are counted from the same method's conduction edge in the perfect cell, with its atoms at rest, so a negative one is in the gap and a positive one in the band. That edge is at Γ, from a 2×2×2 mesh. Electrons that spread over more than a quarter of the atoms are the band's, and give no value. Atoms' shares and charges, lengths and harmonic wavenumbers are r²SCAN's. A free energy adds the ideal gas and three modes for each atom that comes or goes, and no other change in the film's vibrations or edges. To see whether the glass itself had relaxed, each full shell's form was undone, with any missing O put back in the best of up to 25 holes. A form one hop away wasn't, and may include such a gain. It's the end of one of the lowest few hops, and others may end lower. In, Ga and Zn count as bonded to O within 2.65, 2.35 and 2.5 Å, and to H within 2.45, 2.2 and 2.25. A bond to O is broken or made if it passes that by 0.15 Å on both sides. Coordinates are in Å from the O, the vacant site, the H or the middle of two H.", "film's_making": "The film is modelled by 8 cubic, periodic and stoichiometric cells of 168 atoms, with no surface and no hydrogen of their own. A learned potential cooled each from a melt, at 10 K/ps from 1,900 to 700 K, in a swollen box that it then released, which left it less dense, with wider voids. r²SCAN relaxed the cells to zero pressure, though a cube keeps a shear stress of about 1 GPa, and aged them: it put a vacancy (neutral, and +2) or a proton at each O, or a hydride beside each metal atom, relaxed, undid that and relaxed again, and kept any form that was over 0.04 eV lower with no O–O or metal–metal bond. A wider search can still find lower ones. A sputtered or ALD film isn't made so, and its structure may differ.", "known_errors": "At 34 sites r²SCAN's search was repeated with twice the effort and another seed. Of their 60 forms, 49 kept their energy within 0.05 eV. Seven came out lower, by up to 0.4 eV (about 30% of r²SCAN's gap), and four higher, by up to 0.75. Forms in five compositions were relaxed again in cells eight times as large, in r²SCAN at the lower cutoff and with no new search. Some bare vacancies then gave their electrons to the band, and fell by 0.4 to 1.5 eV (30% of r²SCAN's gap or more), so the small cell can hold forms that a film wouldn't. They were all three neutral ones whose filled level lay within 0.3 eV of the conduction edge, three of 13 from there to 0.7, and seven of nine at +1 within 0.6, but none of 13 deeper forms. With electrons kept at the defect, 39 levels moved by 0.05 eV (root mean square; 4% of that gap), and 81 formation energies by 0.06, but 20 others, in which more than five atoms move over 0.5 Å, by 0.18 (15%). At the same structures, 16 r²SCAN levels differed in VASP by 0.04 eV, and 40 formation energies by 0.07 (root mean squares; 3 and 5% of the gap). From each method's conduction edge, 29 levels lay on average 0.57 eV higher in r²SCAN than in the RPA with G₀W₀'s edge, and 0.40 higher in HSE06 (19 and 14% of G₀W₀'s gap). DD-PBE0's and HISS's differed from the RPA's by 2 and 5% of it (root mean squares), though their gaps are 17% wider. Where the ionised vacancy barely stays at its site, how far it settles depends on the search. ", "lab_check": "We found no measured thermodynamic level or formation energy of this defect in an amorphous film, so those and their trends with composition are unchecked. In crystalline ZnO, each method makes the vacancy deep, with no stable +1 charge, as is observed. Its filled level's depth there was 32% (1.0 eV) less than its absorption peak's energy in HSE06, which misses our bar of 0.8 eV, and 9 to 11% less in DD-PBE0 and HISS. With no bar set, 53 neutral vacancies' filled levels in amorphous InGaZnO₄ were compared with the mean optical depths of states in two sorts of transistor, which were put down to vacancies only by comparison with DFT. On average HSE06's were 17 and 31% too shallow, DD-PBE0's 36 and 13% too deep, and HISS's within 15%. HSE06's gap of amorphous InGaZnO₄ is 21% under measured ones, and DD-PBE0's and HISS's are 8 to 9% over.", "cell": {"atoms": "In24 Ga24 Zn24 O96", "side_Å": 13.11, "film's_density_g/cm³": 5.24}, "site": "cell 2, site 117 (In2Zn2), an O that was chosen at random, apart from its cell's others", "that_O_in_the_perfect_film": {"its_metals_(and_how_many_O_each_has)": "Zn at 1.99 Å (4 O), Zn at 2.00 Å (4 O), In at 2.05 Å (5 O), In at 2.16 Å (6 O)", "Bader_charge_e": -1.29, "electron's_potential_energy_over_the_mean_at_O_eV": -0.17, "atoms_within_3.5_Å_xyz": "O 0.00 0.00 0.00; Zn -1.19 -0.62 -1.47; Zn 1.82 -0.50 -0.68; In 0.13 1.70 1.13; In -0.29 -1.69 1.31; O 1.92 -1.78 0.78; O -1.54 -2.27 -0.35; O 1.40 0.11 -2.50; O -1.26 1.05 -2.55; O -1.85 1.27 2.21; O 2.01 2.42 0.58; O -1.15 3.07 0.28; O 0.50 -1.02 3.11; Ga 0.46 1.67 -2.92"}, "cell's_gap_eV": {"r²SCAN": 1.27, "HSE06": 2.42, "DD-PBE0": 3.67, "HISS": 3.29, "HSE06, relaxed": 2.49}, "calculated_static_permittivity_in_the_correction": 10.0, "charges": [{"charge": "+2", "starting_structures": "26, of which 3 went to another place or bonding", "film's_change": {"furthest_move": "In by 2.57 Å", "move_over_0.5_Å": "1 In, 5 O and 1 Zn", "bonds_broken": "1 In–O and 2 Zn–O", "bonds_made": "3 In–O and 2 Zn–O"}, "atoms_within_3.5_Å_xyz": "In -0.36 -1.37 1.48; Zn -1.02 -0.76 -1.75; Zn 2.03 -0.65 -0.86; O -1.17 -2.00 -0.35; O 1.77 -1.44 0.80; O 1.18 0.01 -2.44; O -1.78 0.95 2.14; O -1.32 0.97 -2.50; O 0.56 -0.47 3.11; Ga 0.36 1.66 -2.93; O -0.93 3.28 0.57; O 1.83 2.85 0.73", "formation_energy_eV": {"r²SCAN": 3.27, "HSE06": 3.66, "DD-PBE0": 4.89, "HISS": 4.97, "HSE06, relaxed": 3.75}, "of_which_the_images'_correction_in_r²SCAN_eV": 0.51, "a_lower_form_one_hop_away": {"hop": "the vacancy moves", "barrier_in_r²SCAN_eV": 1.43, "formation_energy_eV": {"r²SCAN": 2.9, "HSE06": 3.09, "DD-PBE0": 4.18, "HISS": 4.08, "HSE06, relaxed": 3.21}}}, {"charge": "+1", "starting_structures": "3, of which 1 gave electrons to the conduction band", "trapped_electrons": {"of_the_highest_filled_level": "In with 4 O has 28% (and gains 0.49 e), In with 5 O has 7% (and gains 0.14 e)", "closest_of_those_metals": "In–In at 3.14 Å, against 3.42 in the perfect film"}, "film's_change": {"furthest_move": "Zn by 0.44 Å", "bonds_made": "1 Zn–O"}, "trapped_electrons'_Kohn–Sham_level_eV": {"r²SCAN": -1.01, "HSE06": -1.64, "DD-PBE0": -2.76, "HISS": -2.26, "HSE06, relaxed": -1.65}, "formation_energy_eV": {"r²SCAN": 3.96, "HSE06": 4.05, "DD-PBE0": 4.69, "HISS": 4.83, "HSE06, relaxed": 4.1}, "of_which_the_images'_correction_in_r²SCAN_eV": 0.13}, {"charge": "0", "starting_structures": "32, of which 6 gave electrons to the conduction band", "trapped_electrons": {"of_the_highest_filled_level": "In with 4 O has 21% (and gains 0.75 e), Zn with 3 O has 11% (and gains 0.27 e), In with 5 O has 6% (and gains 0.18 e)", "closest_of_those_metals": "In–Zn at 2.73 Å, against 3.31 in the perfect film"}, "film's_change": {"furthest_move": "Zn by 0.43 Å", "bonds_made": "1 Zn–O"}, "atoms_within_3.5_Å_xyz": "In 0.16 1.39 0.99; Zn 1.77 -0.25 -0.50; In -0.26 -1.59 1.29; Zn -0.93 -0.76 -1.78; O -1.31 -2.12 -0.48; O 1.91 -1.72 0.76; O 1.20 -0.02 -2.40; O -1.26 1.00 -2.52; O -1.07 2.96 0.29; O -1.90 1.23 2.24; O 1.98 2.48 0.60; Ga 0.46 1.68 -2.89; O 0.50 -1.11 3.16", "trapped_electrons'_Kohn–Sham_level_eV": {"r²SCAN": -0.8, "HSE06": -1.44, "DD-PBE0": -2.52, "HISS": -1.97, "HSE06, relaxed": -1.49}, "formation_energy_eV": {"r²SCAN": 3.43, "HSE06": 3.21, "DD-PBE0": 3.34, "HISS": 3.64, "HSE06, relaxed": 3.2}, "a_lower_form_one_hop_away": {"hop": "the vacancy moves", "barrier_in_r²SCAN_eV": 1.63, "formation_energy_eV": {"r²SCAN": 3.2, "HSE06": 3.07, "DD-PBE0": 3.21, "HISS": 3.54, "HSE06, relaxed": 3.05}}}], "level_(+2/0)_from_the_conduction_edge_eV": {"r²SCAN": 0.08, "HSE06": -0.23, "DD-PBE0": -0.78, "HISS": -0.67, "HSE06, relaxed": -0.27}, "that_level_with_the_lower_forms_one_hop_away_eV": {"r²SCAN": 0.15, "HSE06": -0.01, "DD-PBE0": -0.49, "HISS": -0.27, "HSE06, relaxed": -0.08}, "stable_charge_at_the_conduction_edge,_before_any_hop": {"r²SCAN": "+2", "HSE06": "0", "DD-PBE0": "0", "HISS": "0", "HSE06, relaxed": "0"}, "those_methods_agree_on_it": false, "levels_with_every_charge_at_the_chosen_site_eV": {"(+2/+1)": {"r²SCAN": 0.7, "HSE06": 0.39, "DD-PBE0": -0.2, "HISS": -0.14, "HSE06, relaxed": 0.36}, "(+1/0)": {"r²SCAN": -0.53, "HSE06": -0.84, "DD-PBE0": -1.35, "HISS": -1.2, "HSE06, relaxed": -0.9}}, "correlation_energy_U_there,_the_second_electron's_level_less_the_first's_eV": {"r²SCAN": -1.23, "HSE06": -1.23, "DD-PBE0": -1.15, "HISS": -1.06, "HSE06, relaxed": -1.26}, "notes": ["At charge +2, the film doesn't go back once the defect is undone, but in r²SCAN stays 0.60 eV over where it began."], "note_on_the_runs": "A run of rough relaxations has up to four, with the time of all and the steps of the longest.", "run_times": ["rough r²SCAN relaxations of a search, in our DFT code, 34 runs (167 to 168 atoms): 61 to 699 s each on 8 vCPUs (AMD EPYC).", "relaxations with a learned potential, and not DFT, 2 runs (167 atoms): 6 to 8 s each on one shared H100.", "r²SCAN relaxation and single point, in our DFT code, 5 runs (167 to 168 atoms): 199 to 315 s each on 8 vCPUs (AMD EPYC, Intel Xeon).", "single points in HSE06, DD-PBE0, HISS, with the search for lower states, in our DFT code, 4 runs (167 to 168 atoms): 38 to 95 s each on one H200.", "HSE06 relaxation and single point, in our DFT code, 4 runs (167 to 168 atoms): 24 to 39 s each on one H200.", "rough r²SCAN relaxations of a search, in our DFT code (167 atoms): 255 s on 4 vCPUs (AMD EPYC).", "the molecule O₂ in each method, in our DFT code (2 atoms): 46 s on one H200.", "r²SCAN force constants by finite differences, in our DFT code (168 atoms): 314 s on 8 vCPUs (AMD EPYC).", "single points in r²SCAN, HSE06, DD-PBE0, HISS, with the search for lower states, in our DFT code (168 atoms): 124 s on one H200.", "single points in HSE06, with the search for lower states, in our DFT code (168 atoms): 39 s on one H200."]}